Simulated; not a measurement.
{"property": "adsorption energy", "adsorbate": "SiBr4", "adsorbate_name": "silicon tetrabromide", "adsorbate_formula": "Br4Si", "surface": "bare α-Al₂O₃(0001)", "series": ["Adsorption of the compounds SiX4 on bare α-Al₂O₃(0001), changing the ligands", "Adsorption of SiBr4 on bare oxides, changing the oxide", "Adsorption of SiBr4 on α-Al₂O₃(0001), changing how the surface is ended"], "definition": "The energy of the slab with one adsorbate, less those of the relaxed clean slab and the free adsorbate, so that a negative one means binding. It has no zero-point, thermal or spin–orbit term.", "method": "Plane-wave PAW DFT, with a dipole correction and Gaussian smearing of 0.01 eV, extrapolated to none. r²SCAN+rVV10 relaxed the slabs at a cutoff of 570 eV with the Γ point. rev-vdW-DF2, RPBE-D3, HSE06-D3 and ωB97M-V are self-consistent single points on those structures, at 510 eV (570 for ωB97M-V). D3 is the dftd3 library's, with zero damping for RPBE and Becke–Johnson damping for HSE06. The free adsorbate is in a box, at Γ. The DFT code's cutoffs are the middle of a smooth edge, and its single points have its search for lower electronic states. The slab's runs have no spin, and that with the adsorbate was tested for a magnetic state.", "slab": "The slab was cut from the bulk crystal, with 4 Al–O₃–Al layers, of which the lowest is held. Its back is bare and relaxed. Its cell has 56 Al and 84 O, and one adsorbate on one side, which is 0.73 per nm².", "search": "The learned potential PET-MAD with D3 and another learned potential proposed poses from 208 starts and 48 further moves. DFT took a few steps in 13 trials, and went on to relax 6. The search was for the whole molecule, and didn't look for its reactions, whose products may lie much lower. Starts were put in contact, so a barrier may lie between the gas and a structure here.", "known_errors": "Against 25 measured energies of small molecules on bare MgO, TiO₂ and ZnO, r²SCAN+rVV10 passed our check. It missed them by 0.12 eV on average (20% of their mean), always binding too strongly, and changes between like cases by 0.08 eV (23%). The other methods' errors in the energies were 9% in rev-vdW-DF2, 17% in RPBE-D3, 24% in HSE06-D3 and 19% in ωB97M-V. None of those adsorbates had Br or Si, so this case counts as unchecked. In 76 adsorptions of molecules on silicon and, less often, its oxide and nitride, mostly weak ones, the mean differences from our values corrected to CCSD(T) were 8% (0.05 eV) for r²SCAN+rVV10, 10% for rev-vdW-DF2, 12% for ωB97M-V, 15% for RPBE-D3 and 17% for HSE06-D3. In 70 random cases, two searches that were at least as thorough as this one differed by over 0.05 eV in five (by up to 1.2 eV, or about 50%), and in a sixth only one of them found a minimum with the molecule whole. So a lower structure is missed in a few per cent or more. In 25 cases, 1.3 to 2 times the area moved the energy by 0.02 eV on average (1%), and 0.19 at most. In 27 cases on nine crystalline faces, a slab half as thick again moved it by 0.01 eV on average (1%) and 0.08 at most, but on rutile TiO₂(110) the thickness moved it by up to 0.3 eV (12%).", "adsorption_energy_eV": {"r²SCAN+rVV10": -0.81, "rev-vdW-DF2": -0.69, "RPBE-D3": -0.74, "HSE06-D3": -1.09, "ωB97M-V": -0.86}, "agreement": "The 5 functionals agree on the sign. They span 0.40 eV, or 49% of r²SCAN+rVV10's value.", "lower_product_from_another_start": {"about": "So in r²SCAN+rVV10 the whole adsorbate is at best metastable. The barrier to this wasn't calculated and may be high, and other products may lie lower.", "binding": "It is split into Br3Si (bonded to the surface's Al and O) and Br (bonded to the surface's Al). Within the adsorbate 1 Br–Si bond opened. Within the slab 1 Al–O bond opened.", "energy_from_the_same_zero_eV": {"r²SCAN+rVV10": -3.65, "rev-vdW-DF2": -3.42, "RPBE-D3": -3.46, "HSE06-D3": -3.97, "ωB97M-V": -3.64}}, "log10_of_the_desorption_rate_per_s": {"about": "Only an estimate, which takes the binding energy for the barrier. Its prefactor of 1e16 per second is assumed, and could be off by two or three powers of ten. Each 0.1 eV of error in the energy is about another, and r²SCAN+rVV10 mostly binds too strongly, so the true rate is probably higher, and may lie outside the range. A reaction may come first.", "150 °C": {"r²SCAN+rVV10": 6, "range_over_the_functionals": [3, 8]}, "300 °C": {"r²SCAN+rVV10": 9, "range_over_the_functionals": [6, 10]}}, "in_r²SCAN+rVV10": {"geometry": {"about": "A bond here is a distance within 0.4 Å of the sum of two covalent radii, or 0.3 Å with H, and a partial one within about 0.7 Å.", "binding": "Its Br is near enough to the surface's Al for a long or partial bond.", "bonds_to_the_surface": {"adsorbate Br (which had bonds to 1 Si) to surface Al (which had bonds to 3 O)": {"ang": [2.91], "bond_index_ICOBI": [0.22]}}, "height_of_its_lowest_Br_over_the_outermost_Al_and_O_ang": 2.93, "its_most_changed_bonds_free_and_adsorbed_ang": {"Br–Si": [[2.194, 2.209], [2.194, 2.207], [2.194, 2.206], [2.194, 2.192]]}, "largest_move_in_the_slab_but_for_H_ang": {"Al": 0.1}, "shortest_distance_to_its_periodic_images_ang": 8.92}, "parts_of_the_energy_eV": {"straining_the_slab": 0.08, "straining_the_adsorbate": 0.04, "joining_the_two_in_those_shapes": -0.93}, "rVV10's_term_within_the_whole_eV": -0.43, "bader_charges_e": {"net_on_the_adsorbate's_atoms": 0.02, "at_its_closest_bonds_before_and_after": {"adsorbate Br (which had bonds to 1 Si)": [-0.68, -0.67], "surface Al (which had bonds to 3 O)": [2.55, 2.55]}}, "dipole_of_the_free_adsorbate_debye": 0.01, "shift_of_the_vacuum_level_on_adsorption_eV": -0.61, "vibrations": {"about": "Harmonic and unscaled. The slab is fixed. Modes against the surface are rough, and those under 100 cm⁻¹ aren't listed.", "free_per_cm": [489, 486, 486, 244, 134, 134, 134], "adsorbed_per_cm": [476, 474, 472, 237, 139, 136, 136], "change_of_zero_point_energy_on_adsorption_eV": 0.01}, "other_relaxed_structures": [{"binding": "1 of its Br is bonded to 1 Al of the surface.", "closest_bonds": ["adsorbate Br (which had bonds to 1 Si) to surface Al (which had bonds to 3 O), 2.61 Å"], "energy_from_the_same_zero_eV": -0.8}], "structure": {"about": "In Å, from the slab's nearest atom, with z along the outward normal.", "cell_ang": [[12.576, 0.0, 0.0], [-6.288, 10.891, 0.0], [0.0, 0.0, 28.0]], "adsorbate": ["Si -2.66 -0.53 3.38", "Br -2.65 -0.53 5.57", "Br -4.50 0.51 2.74", "Br -0.84 0.54 2.73", "Br -2.65 -2.64 2.73"], "nearest_atoms_of_the_slab": ["Al 0.00 0.00 0.00", "Al -3.56 -3.09 -0.01", "Al -4.46 1.54 -0.01", "O -2.01 -3.70 -0.26", "O -0.25 1.65 -0.26", "O -5.77 0.49 -0.26", "O -1.29 -1.07 -0.25", "O -2.89 0.96 -0.25", "O -3.85 -1.44 -0.25", "O 1.57 -0.58 -0.23"]}}, "orbital_levels_from_the_vacuum_eV": {"about": "A thin slab's edges differ from a thick crystal's, and may be those of either face. An empty level within 1.2 eV of the vacuum is left out.", "r²SCAN+rVV10": {"clean_slab_over_the_whole_zone": {"highest_filled": -6.63, "lowest_empty": -1.29}, "free_adsorbate": {"highest_filled": -7.7, "lowest_empty": -2.33}, "with_the_adsorbate_on_the_mesh": {"highest_filled": -6.04, "lowest_empty": -2.85, "shares_of_those_on_the_adsorbate": [0.0, 0.95]}}, "HSE06": {"clean_slab_over_the_whole_zone": {"highest_filled": -7.37}, "free_adsorbate": {"highest_filled": -8.27, "lowest_empty": -2.16}, "with_the_adsorbate_on_the_mesh": {"highest_filled": -6.78, "lowest_empty": -2.6, "shares_of_those_on_the_adsorbate": [0.0, 0.94]}}}, "runs_below": "They are those on the slab with its adsorbate, and any that ran out of memory. The references' had like inputs, and are left out with their warnings. The first steps were stopped after six on purpose, which the DFT code can call a failure.", "run_times": ["relaxations with a learned potential, and not DFT (145 atoms): 33 s on one shared H100.", "search for poses with the learned potential PET-MAD-S 1.6.0 and D3 (145 atoms): 765 s on 16 vCPUs (Intel Xeon).", "r²SCAN+rVV10 first steps from several poses in the DFT code, 4 runs (145 atoms): 154 to 326 s each on 8 vCPUs (AMD EPYC).", "r²SCAN+rVV10 relaxation, 4 runs (145 atoms): 55 to 98 s each on 8 vCPUs (AMD EPYC, Intel Xeon).", "r²SCAN+rVV10 forces at displaced structures, for vibrations, in the DFT code (145 atoms): 593 s on 8 vCPUs (AMD EPYC).", "r²SCAN+rVV10 single point, 3 runs (145 atoms): 74 to 259 s each on 8 vCPUs (AMD EPYC, Intel Xeon).", "rev-vdW-DF2 and RPBE single points, 2 runs (145 atoms): 30 to 35 s each on 8 vCPUs (AMD EPYC).", "HSE06 single point, 2 runs (145 atoms): 12 s each on one H200.", "ωB97M-V single point, 2 runs (145 atoms): 16 to 17 s each on one H200."]}